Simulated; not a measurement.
{"formula": "Ti2FeRu4RhB2", "space_group": "P2/m", "property": "plasma frequency and Fermi velocity", "method": {"name": "r²SCAN", "program": "The DFT code and BoltzTraP2 26.3.1", "known_error": "In our tests on 28 metals, its plasma frequencies missed the measured ones by 13% in the median and were mostly too high, most of all in the magnets Fe and FeSn, at 1.7 and 2.6 times the measured."}, "notes": ["BoltzTraP2 interpolated the bands from 575 irreducible k-points. The sums over the Fermi surface are at 300 K, without spin–orbit coupling. The plasma frequency is Drude's, unscreened. All electrons are taken to have one mean free path λ, which isn't calculated. Correlations that make electrons heavier are left out.", "These are the figures of the magnetic order that is given, and can change much with that order.", "The remaining notes are on the crystal's structure and ground state.", "r²SCAN can give a metal moments that are too large, or that the real one lacks, and can choose the wrong order."], "values": {"plasma_frequency_eV": 2.43, "rms_fermi_velocity_1e5_m_per_s": 2.74, "resistivity_times_mean_free_path_1e-16_ohm_m2": 24.0, "lowest_plasma_frequency_eV": 2.11, "highest_plasma_frequency_eV": 2.84, "resistivity_times_mean_free_path_along_best_axis_1e-16_ohm_m2": 18.4, "resistivity_times_mean_free_path_along_worst_axis_1e-16_ohm_m2": 30.7, "spin_polarisation_of_current_percent": 1}, "structure": {"cell": {"a": 9.081, "b": 2.976, "c": 9.158, "beta": 90.15}, "sites": [["Ti", "2m", 0.1757, 0, 0.3295], ["Ti", "2m", 0.3264, 0, 0.8189], ["Fe", "1a", 0, 0, 0], ["Fe", "1g", 0.5, 0, 0.5], ["Ru", "1e", 0.5, 0.5, 0], ["Ru", "1f", 0, 0.5, 0.5], ["Ru", "2n", 0.0735, 0.5, 0.7885], ["Ru", "2n", 0.2885, 0.5, 0.5743], ["Ru", "2n", 0.424, 0.5, 0.288], ["Rh", "2n", 0.2131, 0.5, 0.0739], ["B", "2m", 0.1243, 0, 0.6267], ["B", "2m", 0.3787, 0, 0.1275]], "relaxed_in": "r²SCAN", "starting_structure": "a calculated one from the Materials Project"}, "ground_state": {"method": "r²SCAN", "program": "dft", "energy_above_hull_meV_per_atom": 0, "magnetic_order": "ferrimagnetic"}, "notes_on_the_results": {"notes": ["The plasma frequency is 2.84 eV along b, 2.29 at 3° from a and 2.11 at 3° from the normal to the ab plane, with a root mean square of 2.43.", "The resistivity times λ is 18.4 × 10⁻¹⁶ Ω m² along b, 26.1 at 2° from a and 30.7 at 2° from the normal to the ab plane, with a harmonic mean of 24.0.", "The mean plasma frequency is 1.73 eV for the majority spin and 1.71 eV for the minority spin, which add in squares. In these sums the two spins have 0.20 and 0.18 states per eV and atom, with root-mean-square velocities of 2.69 and 2.79 × 10⁵ m/s. With one relaxation time, the current's spin polarisation is 1%, in favour of the majority spin."]}, "run_times": {"this_property": ["r²SCAN single point with band energies, 6 runs (20 atoms, 352 k-points, spin-polarised): from 53 s (bands at 221 k-points) to 6.1 min (bands at 320 k-points) on 16 vCPUs, summing to 11 min.", "BoltzTraP2, band interpolation and Boltzmann transport, 3 runs (20 atoms, 27 bands): from 4 s (221 irreducible k-points) to 6 s (575 irreducible k-points) on 4 vCPUs (AMD EPYC), summing to 15 s.", "Together these used 3.0 vCPU-hours."]}}